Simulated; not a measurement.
{"formula": "La2ScAlO6", "space_group": "P2_1/c", "property": "point defect", "of": {"defect": "O vacancy", "site": ["O", "4e", 0.1869, 0.0118, 0.2605]}, "method": {"name": "DD-RSH-CAM supercell at one k-point, with the atoms held where r²SCAN left them after a search in PBEsol, and corrected for its size, with a higher spin's energy counted from its closed shell's by a second code", "program": "VASP 6.6.1, with our DFT code for the band gap and the permittivities, our DFT code for the energy of a higher spin against its closed shell, and pydefect 0.10.1 for the correction", "known_error": "Seven anion vacancies' levels were 0.2 eV from measured ones on average. None of those checks against measurement had a state whose energy was counted from its closed shell's by a second code, as one is here."}, "notes": ["The remaining notes are on the crystal's structure and ground state.", "The gap in r²SCAN is typically 20 to 30% too narrow, by our tests."], "caution": "Some of these results are doubtful; see the notes after them.", "structure": {"cell": {"a": 5.555, "b": 5.548, "c": 9.593, "beta": 125.12}, "sites": [["La", "4e", 0.257, 0.0227, 0.7509], ["Sc", "2a", 0, 0, 0], ["Al", "2d", 0.5, 0, 0.5], ["O", "4e", 0.1869, 0.0118, 0.2605], ["O", "4e", 0.2743, 0.7136, 0.0391], ["O", "4e", 0.3273, 0.2322, 0.0394]], "relaxed_in": "r²SCAN", "starting_structure": "a calculated one from the Alexandria database"}, "values": {"host_band_gap_eV": 6.93, "stable_charges": [2, 1, 0, -1, -2], "transition_levels": [{"charges": "+2/+1", "above_valence_band_eV": 3.92, "below_conduction_band_eV": 3.01}, {"charges": "+1/0", "above_valence_band_eV": 4.82, "below_conduction_band_eV": 2.12}, {"charges": "0/-1", "above_valence_band_eV": 6.51, "below_conduction_band_eV": 0.42}, {"charges": "-1/-2", "above_valence_band_eV": 6.74, "below_conduction_band_eV": 0.19}]}, "ground_state": {"method": "r²SCAN", "program": "our DFT code", "energy_above_hull_meV_per_atom": 17, "magnetic_order": "none"}, "notes_on_the_results": {"notes": ["Charges from +2 to −2 were calculated, in a supercell of 80 atoms whose images lie 11.1 Å apart. There, at one mean-value k-point, away from Γ, VASP relaxed 14 defect structures with PBEsol, and then, with r²SCAN, the best at each charge that the defect held. A relaxation stops, often at its first step in the second functional, once it is predicted to gain under 4 meV more in the first or 8 meV in the second, and that gain is counted. One that runs out of steps may have up to 50 meV left. The size correction (after Kumagai and Oba) uses a static permittivity of 26 to 30 by axis. Of three sites it is on the one that is lowest at a charge of +2, by 0.00 and 0.00 eV in PBEsol. Its other charges were started only there, and on another site its levels may differ.", "VASP then ran DD-RSH-CAM on five of the defect's structures and on the perfect cell, with the atoms held. Those are the states that were stable in r²SCAN or might become so, and the hybrid hasn't tested any other charge. The valence-band top is the perfect cell's highest level, moved by r²SCAN's step from its k-point to the true top, and the gap of 6.9 eV is DD-RSH-CAM's by our DFT code. DD-RSH-CAM's share of exact exchange falls from 100% at short range to 22% at long range, which is the inverse of the crystal's electronic permittivity, and is half way between at 0.3 Å.", "As the Fermi level rises through the gap, the defect's charge goes from +2 to +1, then 0, then −1, then −2. (+2/+1) lies 3.92 eV above the valence-band top and 3.01 eV below the conduction-band bottom. (+1/0) lies 4.82 eV above the valence-band top and 2.12 eV below the conduction-band bottom. (0/−1) lies 6.51 eV above the valence-band top and 0.42 eV below the conduction-band bottom. (−1/−2) lies 6.74 eV above the valence-band top and 0.19 eV below the conduction-band bottom.", "At a charge of +2, its nearest Al (at first 1.93 Å away) moves about 0.2 Å outwards, and its nearest Sc (at first 2.08 Å away) moves about 0.15 Å outwards. At a charge of +1, with one unpaired electron and 58% of the atoms' spin on one Sc and two La, its nearest Al (at first 1.93 Å away) moves about 0.15 Å outwards, and its nearest Sc (at first 2.08 Å away) moves about 0.1 Å outwards. At a charge of 0, its nearest Al (at first 1.93 Å away) moves by under 0.05 Å on average, and its nearest Sc (at first 2.08 Å away) moves by under 0.05 Å on average. At a charge of −1, with one unpaired electron and 47% of the atoms' spin on one Sc, its nearest Al (at first 1.93 Å away) moves by under 0.05 Å on average, and its nearest Sc (at first 2.08 Å away) moves about 0.15 Å inwards. At a charge of −2, with two unpaired electrons and 52% of the atoms' spin on one Sc and one La, its nearest Al (at first 1.93 Å away) moves by under 0.05 Å on average, and its nearest Sc (at first 2.08 Å away) moves about 0.25 Å inwards.", "Where a closed shell's last filled and first empty orbitals lay close in energy and were at least partly localised, our DFT code relaxed it in r²SCAN both without spin and as a triplet. For the charge of −2, where they lay 0.27 eV apart, the triplet was then relaxed in VASP too, and there it lies 0.20 eV lower than the closed shell, and so takes its place. Our DFT code then ran DD-RSH-CAM on both spins, each held at its own structure in r²SCAN. The higher spin's energy is VASP's for the closed shell plus our DFT code's difference, and its atoms' spins are our DFT code's, by Hirshfeld's partition. In DD-RSH-CAM the triplet at −2 is 0.22 eV lower than the closed shell, and takes its place. No state with opposed spins and no net moment was sought.", "Much of the conduction-band bottom lies on La, whose 4f levels r²SCAN misplaces, so the defect's levels are less sure than usual. That near the conduction-band bottom, and at so high a charge, (−1/−2) may not lie in the gap at all, given the error of the correction for the cell's size.", "Each charge's spin was chosen at a k-point that splits degenerate levels, and in PBEsol unless another came close there or a triplet was run as above, so a higher one may be the true one.", "The charge −1 is stable by only 0.12 eV, which is within this method's error, so it may not be stable at all. In the study in r²SCAN, the last electron at a charge of −1 and −2 is bound hardly more deeply, if at all, than one that traps itself in the perfect crystal, which gains 0.56 eV with its self-interaction avoided. So it may belong or pass to the host, and those charges may not be stable. In our tests on nine oxides of Zn, Cd or main-group metals, DD-RSH-CAM's gap was always wider than the measured one, by 0.7 eV on average. So this gap may be too wide, and levels may lie nearer one edge or both than is given."]}, "run_times": {"this_property": ["Our DFT code, r²SCAN DFPT permittivity and Born charges with their ground state (20 atoms, 36 k-points, further k-points of its own for the field's response): 17 s on 16 vCPUs (AMD EPYC).", "Our DFT code, RPA@r²SCAN dielectric matrix at one q-point with its ground state (20 atoms, 2 k-points, 1,009 empty bands, 150 eV screening cutoff): 28 s on 16 vCPUs (Intel Xeon).", "Our DFT code, DD-RSH-CAM single point (20 atoms, 24 k-points): 37 s on 16 vCPUs (AMD EPYC).", "Our DFT code, DD-RSH-CAM's screened stand-in single point with band energies (20 atoms, 24 k-points, bands at 4 k-points): 59 s on 16 vCPUs (AMD EPYC).", "Our DFT code, r²SCAN single point (20 atoms, 36 k-points): 9 s on 4 vCPUs (Intel Xeon).", "Our DFT code, HSE06 single point with band energies (20 atoms, 24 k-points, bands at 4 k-points): 1.7 min on 16 vCPUs (AMD EPYC).", "Our DFT code, r²SCAN single point with band energies (20 atoms, 72 k-points, bands at 4 k-points): 17 s on 4 vCPUs (Intel Xeon).", "Our DFT code, r²SCAN DFPT Γ-point phonons, permittivity and Born charges with their ground state (20 atoms, 36 k-points, further k-points of its own for the field's response): 44 s on 16 vCPUs (AMD EPYC).", "pydefect, finite-size charge corrections, 22 runs: 2 to 4 s each on 4 vCPUs, summing to 56 s.", "Our DFT code, r²SCAN relaxation of a supercell's atoms, to compare its spins, 2 runs (79 atoms, 1 k-point): 90 s (3 steps) and 8.2 min (spin-polarised, 4 steps) on 4 vCPUs (Intel Xeon).", "Our DFT code, DD-RSH-CAM single point of a supercell, to compare its spins, 2 runs (79 atoms, 1 k-point): 3.4 min and 11 min (spin-polarised) on 4 vCPUs (Intel Xeon).", "Its runs, timed or not, include those on the perfect crystal, and the semilocal search for the defect's structures."]}}